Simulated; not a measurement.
{"formula": "AgC2N3", "space_group": "P3_121", "property": "relaxed structure and formation energy", "method": {"name": "r²SCAN+rVV10", "program": "dft", "known_error": "On crystals of molecules or chains in our tests, it missed measured formation enthalpies by 0.07 eV per atom and volumes by 3% on average."}, "notes": ["The hull is built from a list of measured and predicted phases of these elements, in the same method. Most of those were relaxed by a learned potential and then loosely by DFT, which in a few left the potential's cell as it was.", "In our tests the cohesive energies of 22 transition metals missed by 0.4 eV per atom on average, and a compound carries its elements' errors in proportion.", "A label such as N1 counts that element's sites, in the structure's order.", "The formation energy is relative to fcc Ag, graphite and N₂ molecules.", "The gap in r²SCAN+rVV10 is typically 20 to 30% too narrow, by our tests."], "structure": {"cell": {"a": 3.415, "c": 23.801}, "sites": [["Ag", "3a", 0.3314, 0, "1/3"], ["C", "6c", 0.0746, 0.4921, 0.214], ["N", "3b", 0.2867, 0, "5/6"], ["N", "6c", 0.1433, 0.6336, 0.2598]], "relaxed_in": "r²SCAN+rVV10", "before_relaxation": {"source": "a calculated one from the Materials Project", "space_group": "P3_121", "cell": {"a": 3.674, "c": 23.103}, "sites": [["Ag", "3a", 0.3429, 0, "1/3"], ["C", "6c", 0.0524, 0.4347, 0.2158], ["N", "3b", 0.2479, 0, "5/6"], ["N", "6c", 0.1009, 0.5694, 0.2633]]}}, "values": {"formation_energy_eV_per_atom": 0.388, "energy_above_hull_meV_per_atom": 411, "cohesive_energy_eV_per_atom": 5.11, "band_gap_eV": 3.48, "gap_is_direct": true, "least_direct_gap_eV": 3.48, "density_g_per_cm3": 3.6, "volume_Å3_per_atom": 13.35, "magnetic_order": "none", "dimensions_of_bonding": 1, "is_polar": false, "nearest_neighbours_Å": {"C–N": 1.17, "Ag–N": 2.06}, "neighbours": {"Ag": "2 N at 2.06 Å (179° apart) [4 more N at 3.07 to 3.09 Å]", "C": "2 N at 1.17 and 1.28 Å (172° apart)", "N1": "2 C at 1.28 Å (127° apart)", "N2": "1 C at 1.17 Å and 1 Ag at 2.06 Å (C–N–Ag 169°)"}, "shortest_distances_of_other_pairs_Å": {"Ag–Ag": 3.41}, "lowest_mixture_of_other_formulas": [{"formula": "N2", "space_group": "P4_2/mnm", "share_of_atoms": 0.5, "formation_energy_eV_per_atom": -0.047, "structure_is_from": "the Materials Project"}, {"formula": "C", "share_of_atoms": 0.333}, {"formula": "Ag", "share_of_atoms": 0.167}], "energy_above_that_mixture_meV_per_atom": 411}, "measured": ["Measured on AgC2N3 (Pnma): volume 14.53 Å³/atom (diffraction)."], "notes_on_the_results": {"notes": ["DFT reaches this structure both by itself and after a learned potential has taken the relaxation's first steps. No distortion of lower symmetry was looked for, except any that an order of spins or orbitals brings, so the crystal may be unstable against one.", "The strongest bonds, judged by their lengths, form chains, and the shortest contact between those is C–N at 3.06 Å.", "Another structure of this formula, one from the Materials Project in space group Pnma, lies 11 meV per atom above the crystal.", "No moments survive from a start with parallel spins.", "The band gap is direct, at L."]}, "run_times": {"relaxation_and_ground_state": ["r²SCAN+rVV10 single point, 2 runs (18 atoms, spin-polarised): 30 s (36 k-points) and 31 s (49 k-points) on 4 vCPUs (AMD EPYC).", "r²SCAN+rVV10 relaxation, 2 runs (18 atoms): 18 s (225 k-points, 2 steps) and 2.9 min (49 k-points, 17 steps) on 16 vCPUs.", "r²SCAN+rVV10 relaxation, 2 runs (18 atoms): 48 s (36 k-points, 3 steps) and 2.2 min (27 k-points, 10 steps) on 4 vCPUs.", "r²SCAN+rVV10 single point with band energies (18 atoms, 49 k-points, bands at 39 k-points): 12 s on 16 vCPUs (AMD EPYC).", "r²SCAN+rVV10 single point with band energies (18 atoms, 49 k-points, bands at 18 k-points): 21 s on 4 vCPUs (Intel Xeon).", "Together these used 72 vCPU-minutes."]}}